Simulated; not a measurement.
{"formula": "Ta4NbCr", "space_group": "P4/mmm", "property": "electric field gradients and quadrupole couplings", "method": {"name": "r²SCAN", "program": "dft", "known_error": "In our tests on 74 crystals, none a known magnet or with a U, 83 quadrupole couplings lay typically 10% from the measured ones, but small ones can be far off, and in four salts with nearly degenerate d orbitals Fe's Mössbauer splittings were mostly 1.6 to 3 times too large."}, "notes": ["The gradients are for atoms at rest. Vzz is the tensor's principal value of largest size. A coupling is the size of eQVzz/h, for the isotope's tabulated quadrupole moment Q (Stone, IAEA, INDC(NDS)-0833, 2021). A site's number counts its element's sites in the structure's order.", "Spin–orbit coupling is left out, which can move the gradients at and beside Ta. In our tests it moved some heavy elements' by next to nothing, and Bi's in Bi₂Se₃ by over half.", "The gradients are those of the magnetic state, whose order, uneven filling of the orbitals or slight distortion can give a site a gradient or an asymmetry that the structure's symmetry forbids. Where it makes a site's atoms differ, the largest is given. An NQR line leaves out the hyperfine field of that order, which would split it.", "The remaining notes are on the crystal's structure and ground state.", "r²SCAN puts the magnetic metals Cr, Fe and Co too low in energy beside many of their compounds, so one that has been made can seem unstable, most of all where that element is among its competing phases.", "r²SCAN can give a metal moments that are too large, or that the real one lacks, and can choose the wrong order."], "caution": "Some of these results are doubtful; see the notes after them.", "values": {"sites": {"Ta1": {"Vzz_1e21_V_per_m2": 0.93, "asymmetry": 0.0, "isotope": "181Ta", "quadrupole_coupling_size_MHz": 71.2, "highest_NQR_line_MHz": 15.3}, "Ta2": {"Vzz_1e21_V_per_m2": 2.28, "asymmetry": 0.0, "isotope": "181Ta", "quadrupole_coupling_size_MHz": 175, "highest_NQR_line_MHz": 37.5}, "Nb": {"Vzz_1e21_V_per_m2": 2.11, "asymmetry": 0.0, "Vzz_axis": "along c", "isotope": "93Nb", "quadrupole_coupling_size_MHz": 16.3, "highest_NQR_line_MHz": 2.72}, "Cr": {"Vzz_1e21_V_per_m2": -0.63, "asymmetry": 0.0, "isotope": "53Cr", "quadrupole_coupling_size_MHz": 2.28, "highest_NQR_line_MHz": 1.14}}}, "structure": {"cell": {"a": 3.214, "c": 9.865}, "sites": [["Ta", "2g", 0, 0, 0.3488], ["Ta", "2h", 0.5, 0.5, 0.1705], ["Nb", "1a", 0, 0, 0], ["Cr", "1d", 0.5, 0.5, 0.5]], "relaxed_in": "r²SCAN", "starting_structure": "a calculated one from the Alexandria database"}, "ground_state": {"method": "r²SCAN", "program": "dft", "energy_above_hull_meV_per_atom": 61, "magnetic_order": "ferromagnetic", "kind_of_order_is_decided_in_this_method": false}, "notes_on_the_results": {"notes": ["By Löwdin's projections, Nb's d orbitals hold 4.49 electrons, and dxy + dx²−y² − (dxz + dyz)/2 − dz² is +0.03, with z along the axis of Vzz. These counts move charge from anions to cations, so they compare only between sites with like neighbours, and to about 0.03 electron. A positive imbalance makes Vzz more positive, but uneven p orbitals, which aren't counted, often outweigh it.", "At Ta1, Ta2 and Cr, a coarser mesh of k-points may change the gradient by up to a quarter, or by 0.04 × 10²¹ V/m² where it is small.", "The remaining notes are on the crystal's structure and ground state.", "The magnetic order is undecided, since the lowest states are too close to rank with confidence."]}, "run_times": {"this_property": ["r²SCAN single point with electric field gradients, 2 runs (6 atoms, spin-polarised): 28 s (1,800 k-points) and 60 s (3,888 k-points) on 16 vCPUs (AMD EPYC).", "r²SCAN single point (6 atoms, 864 k-points, spin-polarised): 48 s on 4 vCPUs (AMD EPYC).", "Together these used 27 vCPU-minutes."]}}